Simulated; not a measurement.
{"material": "amorphous Si₅₆Al₃₅Zr₉ oxynitride with 34% N", "family": "silicate glasses and oxynitrides", "design": {"base": "Si", "second": "Zr", "second_percent": 9, "third": "Al", "third_percent": 35, "fourth": null, "fourth_percent": 0, "nitrogen": 34}, "nominal_atomic_percent": {"Al": 13.67, "N": 20.72, "O": 40.22, "Si": 21.88, "Zr": 3.52}, "method": "One cell of this glass, which learned potentials quenched from the melt and DFT then relaxed. One cell's values scatter about the glass's. Springs kept the hot anions from pairing. So fast a quench leaves more disorder than a real glass has, and the composition may really crystallise or unmix. VASP then calculated the cells in r²SCAN+rVV10 at one k-point, without spin. A learned potential proposes how the ions follow a strain or a field, and directions in which it slides are pinned. That can leave one cell's modulus a fifth too high. The moduli are Voigt's averages, an upper bound. Neighbours are counted within 1.32 times the cation's usual distance to its three nearest anions, and their means are over the cations. The mean bond length averages each kind of bond's median. The formation energy is from the elements' crystals and molecules, with no correction. The electrons' responses are plain r²SCAN's. The spectrum is of independent electrons on a finer mesh, with the empty bands raised by HSE06's shift. Tauc's line is fitted where α is 30,000 to 200,000 per cm, and no gap is given where it ends well below the cells' lowest transitions. The index is at 633 nm, from ε∞ in a finite field, with that spectrum's dispersion.", "check_against_measurements": {"summary": "Against measurements on dense films and bulk glasses of oxides and oxynitrides, this method's mean error, and its root-mean-square error in a change, were: density 1% low and 5% (45 cases); Young's modulus 18% low and 21% (29 cases); index 1% high and 3% (34 cases); dielectric constant κ 3% low and 37% (76 cases); Tauc gap 13% low and 23% (31 cases, and 1 with no value). Over amorphous materials of all sorts, they were 1% high and 2% for 50 bond lengths, and 1% high and 13% for 53 coordination numbers. No formation energy or thermal conductivity was compared.", "properties": {"density": {"bar": "met", "least_change_taken_as_resolved": "12%"}, "Young's modulus": {"bar": "missed, with an error in a change of 21% (23% among films), against a bar of 11% and 64% for predicting no change", "least_change_taken_as_resolved": "26%"}, "refractive index": {"bar": "missed, with an error in a change of 4.1% among films, against a bar of 3.5% and 19% for predicting no change", "least_change_taken_as_resolved": "7%"}, "dielectric constant κ": {"bar": "missed, with an error in a change of 37% (45% among films), against a bar of 15% and 90% for predicting no change", "least_change_taken_as_resolved": "45%"}, "Tauc gap": {"bar": "missed, with an error in a change of 23%, against a bar of 9% and 39% for predicting no change", "least_change_taken_as_resolved": "26%"}, "mean bond length": {"bar": "missed, with an error in a change of 2.7% among films, against a bar of 2% and 22% for predicting no change", "least_change_taken_as_resolved": "4%"}, "mean coordination number": {"bar": "missed, with an error in a change of 13% (15% among films), against a bar of 10% and 69% for predicting no change", "least_change_taken_as_resolved": "17%"}}}, "atoms_in_the_cell": {"Al": 13, "N": 21, "O": 40, "Si": 22, "Zr": 4}, "density_g_per_cm3": 3.087, "youngs_modulus_gpa": 123.149, "mean_coordination": 4.205, "mean_bond_length_angstrom": 1.777, "formation_energy_ev_per_atom": -2.355, "static_dielectric_constant": 8.122, "refractive_index": 1.807, "tauc_gap_ev": 3.921, "bulk_modulus_gpa": 91.538, "shear_modulus_gpa": 48.264, "electronic_dielectric_constant": 3.185, "hse06_gap_between_levels_at_gamma_ev": 3.561, "failures": [], "structure_from_the_learned_potential": {"cubic_cell_side_angstrom": 10.723, "positions_angstrom": {"Al": [[5.703, 0.026, 9.258], [0.574, 6.877, 2.525], [5.538, 4.647, 5.055], [0.625, 0.379, 10.713], [8.675, 6.866, 1.123], [3.666, 10.21, 10.569], [3.018, 5.385, 9.495], [8.165, 9.889, 5.642], [4.284, 1.54, 3.976], [7.539, 4.143, 10.438], [2.836, 9.425, 5.079], [7.793, 6.269, 6.606], [2.822, 1.991, 9.81]], "N": [[3.299, 8.402, 3.495], [2.651, 7.665, 5.739], [8.619, 7.883, 6.121], [4.504, 1.128, 10.195], [2.133, 10.656, 9.636], [8.903, 9.498, 4.059], [8.031, 8.5, 0.454], [8.146, 7.039, 3.116], [0.941, 8.606, 7.73], [7.025, 2.717, 0.677], [4.963, 4.482, 6.886], [4.438, 5.887, 4.224], [4.981, 7.066, 1.608], [9.382, 2.268, 8.178], [0.472, 4.398, 8.496], [8.317, 0.27, 1.276], [1.643, 10.31, 3.944], [9.902, 10.38, 9.656], [8.768, 4.931, 7.389], [4.798, 5.782, 9.597], [6.395, 4.716, 2.87]], "O": [[2.839, 2.792, 0.66], [2.312, 4.076, 6.374], [10.636, 7.285, 4.12], [7.452, 5.86, 0.256], [8.961, 10.357, 7.164], [3.42, 9.594, 1.471], [4.207, 0.103, 5.086], [0.598, 6.124, 6.575], [0.595, 0.57, 7.579], [7.962, 2.752, 5.821], [2.499, 6.474, 8.285], [3.697, 1.956, 6.91], [7.732, 1.928, 3.292], [9.61, 6.848, 9.121], [4.994, 9.174, 9.977], [3.954, 4.419, 1.96], [9.516, 2.711, 1.513], [2.872, 10.183, 6.948], [7.245, 5.4, 5.154], [9.211, 4.437, 3.452], [1.024, 8.443, 1.779], [0.06, 2.057, 3.625], [2.144, 5.304, 0.249], [0.698, 2.101, 10.062], [7.377, 10.549, 9.407], [6.643, 4.015, 8.964], [10.222, 6.231, 1.346], [3.143, 3.544, 8.817], [5.558, 2.633, 4.773], [5.758, 9.421, 2.776], [5.064, 1.307, 2.462], [9.335, 4.211, 9.995], [2.674, 2.022, 3.581], [1.209, 0.501, 1.66], [2.015, 6.118, 3.219], [0.997, 3.963, 2.207], [6.572, 6.529, 7.844], [6.986, 0.393, 5.297], [5.405, 0.005, 7.558], [10.508, 3.54, 6.016]], "Si": [[8.394, 10.093, 10.568], [3.025, 6.834, 4.275], [7.086, 1.897, 4.762], [3.605, 3.555, 7.206], [0.821, 4.518, 6.794], [9.784, 0.63, 8.167], [2.373, 4.217, 1.389], [4.511, 8.536, 2.339], [9.723, 5.312, 8.716], [5.731, 5.164, 8.281], [8.096, 1.9, 1.683], [4.989, 5.605, 2.625], [1.355, 1.123, 3.262], [10.42, 3.097, 9.29], [2.031, 9.365, 2.572], [1.638, 10.136, 8.06], [1.768, 7.197, 7.072], [9.185, 7.846, 4.357], [9.067, 3.36, 6.8], [4.191, 0.453, 6.685], [7.797, 5.372, 3.517], [10.301, 3.387, 2.768]], "Zr": [[5.039, 2.548, 1.054], [5.883, 7.236, 10.445], [9.684, 8.449, 7.957], [7.693, 9.355, 2.45]]}}, "structure_relaxed_by_dft": {"cubic_cell_side_angstrom": 10.685, "positions_angstrom": {"Al": [[5.702, 0.05, 9.209], [0.583, 6.845, 2.499], [5.52, 4.624, 5.035], [0.623, 0.348, 10.684], [8.636, 6.842, 1.127], [3.667, 10.18, 10.518], [2.99, 5.352, 9.471], [8.129, 9.838, 5.623], [4.264, 1.533, 3.946], [7.511, 4.126, 10.398], [2.817, 9.38, 5.058], [7.759, 6.252, 6.597], [2.797, 1.983, 9.775]], "N": [[3.275, 8.377, 3.471], [2.645, 7.632, 5.718], [8.585, 7.86, 6.095], [4.486, 1.142, 10.132], [2.13, 10.619, 9.597], [8.899, 9.468, 4.045], [8.008, 8.468, 0.453], [8.118, 7.023, 3.102], [0.936, 8.581, 7.701], [7.001, 2.691, 0.66], [4.946, 4.468, 6.858], [4.428, 5.868, 4.209], [4.961, 7.046, 1.594], [9.335, 2.259, 8.169], [0.477, 4.377, 8.473], [8.331, 0.269, 1.264], [1.619, 10.273, 3.958], [9.885, 10.318, 9.606], [8.735, 4.917, 7.374], [4.776, 5.721, 9.588], [6.38, 4.698, 2.854]], "O": [[2.81, 2.785, 0.661], [2.304, 4.072, 6.332], [10.614, 7.244, 4.101], [7.418, 5.834, 0.258], [8.933, 10.325, 7.121], [3.406, 9.573, 1.454], [4.192, 0.095, 5.043], [0.584, 6.109, 6.562], [0.604, 0.585, 7.537], [7.925, 2.73, 5.805], [2.497, 6.455, 8.266], [3.678, 1.945, 6.862], [7.71, 1.914, 3.277], [9.567, 6.831, 9.099], [4.999, 9.15, 9.937], [3.953, 4.395, 1.95], [9.486, 2.717, 1.506], [2.871, 10.14, 6.917], [7.215, 5.385, 5.144], [9.178, 4.424, 3.471], [1.005, 8.419, 1.765], [0.032, 2.04, 3.632], [2.129, 5.305, 0.271], [0.693, 2.075, 10.042], [7.371, 10.522, 9.371], [6.631, 3.981, 8.919], [10.181, 6.195, 1.334], [3.114, 3.526, 8.78], [5.532, 2.627, 4.744], [5.734, 9.408, 2.769], [5.044, 1.305, 2.432], [9.302, 4.198, 9.975], [2.655, 2.033, 3.571], [1.218, 0.449, 1.676], [2.023, 6.081, 3.181], [0.993, 3.941, 2.231], [6.545, 6.516, 7.844], [6.942, 0.369, 5.257], [5.403, 10.683, 7.513], [10.464, 3.514, 5.999]], "Si": [[8.381, 10.046, 10.526], [3.015, 6.808, 4.253], [7.054, 1.88, 4.741], [3.589, 3.54, 7.172], [0.814, 4.503, 6.768], [9.752, 0.629, 8.132], [2.359, 4.21, 1.407], [4.492, 8.514, 2.325], [9.695, 5.295, 8.698], [5.706, 5.132, 8.259], [8.073, 1.891, 1.671], [4.978, 5.592, 2.609], [1.336, 1.121, 3.287], [10.385, 3.082, 9.274], [1.999, 9.381, 2.541], [1.638, 10.107, 8.027], [1.766, 7.175, 7.052], [9.163, 7.815, 4.34], [9.022, 3.345, 6.789], [4.186, 0.446, 6.641], [7.771, 5.362, 3.512], [10.255, 3.378, 2.778]], "Zr": [[5.015, 2.559, 1.036], [5.864, 7.203, 10.392], [9.648, 8.421, 7.928], [7.673, 9.348, 2.454]]}}, "run_times": ["melt and quench on the learned potential PET-MAD-S 1.6, 5 runs (97 to 100 atoms): 6,294 to 6,880 s each on 4 vCPUs (AMD EPYC).", "r²SCAN+rVV10 relaxation in VASP, 6 runs (97 to 100 atoms): 171 to 528 s each on 16 vCPUs (AMD EPYC).", "r²SCAN response to a field in VASP, 4 runs (97 to 100 atoms): 1,132 to 1,198 s each on 16 vCPUs (AMD EPYC).", "r²SCAN+rVV10 force constants in VASP, 4 runs (97 to 100 atoms): 351 to 575 s each on 16 vCPUs (AMD EPYC).", "r²SCAN+rVV10 elastic constants in VASP, 6 runs (97 to 100 atoms): 459 to 660 s each on 16 vCPUs (AMD EPYC).", "HSE06 levels in VASP, 4 runs (97 to 100 atoms): 99 to 126 s each on 16 vCPUs (AMD EPYC, Intel Xeon).", "r²SCAN optical spectrum in VASP, 4 runs (97 to 100 atoms): 429 to 984 s each on 16 vCPUs (AMD EPYC).", "melt and quench on the learned potential PET-MAD-S 1.6 (with VASP's single points, to correct its pressure) (100 atoms): 2,905 s on 4 vCPUs (Intel Xeon)."]}